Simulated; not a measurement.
{"formula": "CdIn2Te4", "space_group": "I-4", "property": "relaxed structure and ground state", "method": {"name": "r²SCAN", "program": "dft", "spin_orbit_shift_from": {"band gap": "r²SCAN+SOC", "formation energy": "r²SCAN+SOC"}, "in_general": "The crystal is relaxed with density functional theory in a plane-wave PAW code, using r²SCAN, a meta-GGA functional, with spin. DFT starts from a learned potential's guess (PET-MAD or PET-OMat) where that lies near the starting structure, and from the starting structure too where the guess goes far. A few collinear magnetic orders are tried wherever a moment survives, and the relaxation keeps the starting symmetry unless such an order lowers it. All this is at 0 K, for perfectly ordered crystals, without zero-point energy, spin–orbit coupling, a Hubbard U or long-range dispersion forces."}, "values": {"volume_Å3_per_atom": 36.36, "density_g_per_cm3": 5.56, "formation_energy_eV_per_atom": -0.512, "cohesive_energy_eV_per_atom": 2.65, "band_gap_eV": 1.35, "least_direct_gap_eV": 1.35, "formation_energy_with_spin_orbit_eV_per_atom": -0.507, "band_gap_with_spin_orbit_eV": 1.08, "magnetic_order": "none"}, "structure": {"cell": {"a": 6.362, "c": 12.578}, "sites": [["Cd", "2a", 0, 0, 0], ["In", "2b", 0, 0, 0.5], ["In", "2c", 0, 0.5, 0.25], ["Te", "8g", 0.2272, 0.2679, 0.6362]], "relaxed_in": "r²SCAN", "starting_structure": "a measured one from the Crystallography Open Database", "before_relaxation": {"space_group": "I-4", "cell": {"a": 6.205, "c": 12.401}, "sites": [["Cd", "2a", 0, 0, 0], ["In", "2b", 0, 0, 0.5], ["In", "2c", 0, 0.5, 0.25], ["Te", "8g", 0.24, 0.26, 0.63]]}}, "measured": ["Measured at an unlisted temperature: a = 6.205 Å and c = 12.401 Å (Hahn et al., Zeitschrift für anorganische und allgemeine Chemie 279, 241, 1955; COD 1537379). The relaxed volume is 6.6% larger. In the measured cell, the relaxed fractional coordinates put every atom within 0.13 Å of its measured place."], "notes_on_the_results": {"notes": ["Relaxed CdIn₂Te₄: space group I-4, 7 atoms in the primitive cell, 36.36 Å³ per atom, 5.56 g/cm³", "Neighbours: Cd has 4 Te at 2.85 Å [CdTe₄ tetrahedron]. In1 has 4 Te at 2.82 Å [InTe₄ tetrahedron, angles 105 to 112°]. In2 has 4 Te at 2.82 Å [InTe₄ tetrahedron, angles 105 to 119°]. Te has 2 In at 2.82 Å and 1 Cd at 2.85 Å.", "Formation energy: −0.512 eV per atom, from hcp Cd (space group P6_3/mmc), tetragonal In (space group I4/mmm) and trigonal Te (space group P3_121).", "Magnetism: no moments survive from a start with parallel spins.", "Band gap (r²SCAN): 1.35 eV, direct, at Γ.", "Band gap in r²SCAN, with spin–orbit coupling: 1.08 eV, against 1.35 eV without it. With it the gap is direct, or nearly so.", "In r²SCAN the coupling raises the formation energy by 0.005 eV per atom, to −0.507."]}, "run_times": {"this_calculation": ["r²SCAN single point, 2 runs (7 atoms): 6 s (3×3×3 k-mesh) and 11 s (36 k-points, spin-polarised) on 4 vCPUs.", "r²SCAN relaxation (7 atoms, 36 k-points, 5 steps): 10 s on 4 vCPUs (AMD EPYC 9R45).", "r²SCAN relaxation (7 atoms, 144 k-points, 5 steps): 10 s on 16 vCPUs (AMD EPYC).", "r²SCAN single point with band energies, 4 runs (7 atoms, 36 k-points): from 8 s (bands at 15 k-points) to 15 s (bands at 49 k-points) on 4 vCPUs (AMD EPYC), summing to 41 s.", "r²SCAN+SOC single point with band energies (7 atoms, 3×3×3 k-mesh, bands at 8 k-points): 17 s on 4 vCPUs (AMD EPYC).", "r²SCAN+SOC single point with band energies (7 atoms, 3×3×3 k-mesh, with a search for the band edges over many further k-points): 8 s on 16 vCPUs (AMD EPYC).", "Together these used 10 vCPU-minutes."]}}